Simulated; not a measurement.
{"formula": "Rb2ThUN4", "space_group": "P2/m", "property": "relaxed structure and formation energy", "method": {"name": "r²SCAN", "program": "dft", "known_error": "On compounds of Pa to Cm in our tests, with or without rVV10, it missed over 50 measured formation enthalpies by 0.07 to 0.08 eV per atom and 147 volumes by 2.2% on average. Its competing phases and elements may have used any of our builds. Put on one zero, their energies agreed within 0.13 meV per atom in nine of ten, but about one magnetic run in fifty ended in another state."}, "notes": ["A learned potential took the relaxation's first steps, and DFT finished it. No distortion of lower symmetry was looked for, except any that an order of spins or orbitals brings, so the crystal may be unstable against one.", "The values with spin–orbit coupling rest on a further run, with no atom moved. All the others leave it out. With Pa to Cm we haven't tested the coupling's effect on the formation energy against measurement, and it can differ much between functionals and between programs.", "The hull is built from a list of measured and predicted phases of these elements, in the same method. Most of those were relaxed by a learned potential and then loosely by DFT, which in a few left the potential's cell as it was.", "In our tests the cohesive energies of Th to Cm missed by up to 1 eV per atom.", "A label such as Rb1 counts that element's sites, in the structure's order.", "The formation energy is relative to bcc Rb, fcc Th, α-U and N₂ molecules.", "Our list of phases has no other structure of this formula, so none was compared.", "In our tests against measurement, r²SCAN bound U₂N₃ too strongly, by 0.12 to 0.15 eV per atom, though it had UN's formation energy right.", "Thorium and uranium have no stable isotopes, so this crystal is radioactive.", "The gap in r²SCAN is typically 20 to 30% too narrow, by our tests.", "With spin–orbit coupling a gap in r²SCAN is usually too narrow, so it needn't be nearer the real one than the gap without."], "values": {"formation_energy_eV_per_atom": -1.174, "energy_above_hull_meV_per_atom": 1, "cohesive_energy_eV_per_atom": 5.18, "band_gap_eV": 1.35, "gap_is_direct": false, "least_direct_gap_eV": 1.5, "density_g_per_cm3": 7.56, "volume_Å3_per_atom": 19.14, "magnetic_order": "none", "formation_energy_with_spin_orbit_eV_per_atom": -1.199, "band_gap_with_spin_orbit_eV": 1.0, "least_direct_gap_with_spin_orbit_eV": 1.16, "dimensions_of_bonding": 3, "is_polar": false, "nearest_neighbours_Å": {"U–N": 2.13, "Th–N": 2.43, "Rb–N": 3.04}, "neighbours": {"Rb1": "6 N (4 at 3.17 and 2 at 3.28 Å)", "Rb2": "6 N (2 at 3.04 and 4 at 3.07 Å)", "Th": "6 N (2 at 2.43 and 4 at 2.45 Å), 4 U at 3.62 Å and 2 Th at 3.65 Å", "U": "6 N (2 at 2.13 and 4 at 2.30 Å), 4 Th at 3.62 Å and 2 U at 3.65 Å [UN₆ octahedron, angles 75 to 105°]", "N1": "1 U at 2.13 Å, 2 Th at 2.45 Å and 3 Rb (2 at 3.07 and 1 at 3.28 Å)", "N2": "2 U at 2.30 Å, 1 Th at 2.43 Å and 3 Rb (1 at 3.04 and 2 at 3.17 Å)"}, "shortest_distances_of_other_pairs_Å": {"Rb–Rb": 3.62, "Rb–Th": 3.95, "Rb–U": 3.95}, "lowest_mixture_of_other_formulas": [{"formula": "Th3UN6", "space_group": "R-3", "share_of_atoms": 0.417, "formation_energy_eV_per_atom": -1.826, "structure_is_from": "OQMD"}, {"formula": "UN2", "space_group": "Fm-3m", "share_of_atoms": 0.25, "formation_energy_eV_per_atom": -1.558, "structure_is_from": "the Materials Project"}, {"formula": "Rb", "share_of_atoms": 0.208}, {"formula": "RbN2", "space_group": "Cmcm", "share_of_atoms": 0.125, "formation_energy_eV_per_atom": -0.19, "structure_is_from": "Alexandria"}], "energy_above_that_mixture_meV_per_atom": 1}, "structure": {"cell": {"a": 6.253, "b": 3.648, "c": 7.027, "beta": 107.17}, "sites": [["Rb", "1a", 0, 0, 0], ["Rb", "1e", 0.5, 0.5, 0], ["Th", "1f", 0, 0.5, 0.5], ["U", "1g", 0.5, 0, 0.5], ["N", "2m", 0.2532, 0, 0.6531], ["N", "2n", 0.3, 0.5, 0.3449]], "relaxed_in": "r²SCAN", "before_relaxation": {"source": "a calculated one from the Alexandria database", "space_group": "P2/m", "cell": {"a": 6.288, "b": 3.662, "c": 7.067, "beta": 107.19}, "sites": [["Rb", "1a", 0, 0, 0], ["Rb", "1e", 0.5, 0.5, 0], ["Th", "1f", 0, 0.5, 0.5], ["U", "1g", 0.5, 0, 0.5], ["N", "2m", 0.2515, 0, 0.6522], ["N", "2n", 0.301, 0.5, 0.3465]]}}, "notes_on_the_results": {"notes": ["Through its 6 N, Th shares edges with 2 Th and 4 U. Through its 6 N, U shares edges with 4 Th and 2 U. That count leaves out Rb.", "No moments survive from a start with parallel spins.", "The band gap is indirect, from Γ to the zone-boundary point k = (0, 0, 0.5). The least direct gap lies at a point near k = (0.09, 0, 0.27). Here k is in the reciprocal axes of the conventional cell."]}, "run_times": {"relaxation_and_ground_state": ["The learned potential PET-OMat, first guess at the structure, which DFT may not use (8 atoms): 9 s on 4 vCPUs (AMD EPYC).", "r²SCAN single point, 3 runs (8 atoms): from 5 s (36 k-points) to 19 s (72 k-points, spin-polarised) on 4 vCPUs, summing to 37 s.", "r²SCAN relaxation (8 atoms, 72 k-points, 8 steps): 86 s on 4 vCPUs (Intel Xeon).", "r²SCAN single point with band energies, 3 runs (8 atoms, 60 k-points): from 10 s (bands at 136 k-points) to 14 s (bands at 25 k-points) on 4 vCPUs, summing to 37 s.", "r²SCAN+SOC single point with band energies (8 atoms, 36 k-points, bands at 15 k-points): 24 s on 4 vCPUs (Intel Xeon).", "r²SCAN+SOC single point with band energies (8 atoms, 36 k-points, with a search for the band edges over many further k-points): 12 s on 16 vCPUs (Intel Xeon).", "Together these used 16 vCPU-minutes."]}}